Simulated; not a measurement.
{"formula": "Rb3Y2(BO3)3", "space_group": "Pna2_1", "property": "effective masses", "method": {"name": "r²SCAN without spin–orbit coupling or phonons, as the bare bands' conductivity masses, averaged over each edge's carriers at 300 K", "program": "The DFT code and BoltzTraP2 26.3.1", "known_error": "We have no test on bands as narrow as its holes', whose masses depend strongly on the functional, and whose real carriers often hop as small polarons, while in our tests the electrons' masses of 12 semiconductors were 8% off HSE06's."}, "notes": ["A carrier's mass is the harmonic mean over directions.", "The distance to the next band is the least at one k-point, among the states within 0.1 eV of the edge.", "Values are capped at 50 mₑ. A heavier mass is only rough, and the interpolation's noise can make it far too light.", "Coordinates of k are in the reciprocal axes of the conventional cell.", "The remaining notes are on the crystal's structure and ground state.", "The gap in r²SCAN is typically 20 to 30% too narrow, by our tests."], "caution": "Some of these results are doubtful; see the notes after them.", "values": {"electron_mass_mₑ": 0.52, "electron_masses_by_direction_mₑ": {"along a": 0.5, "along c": 0.53, "along b": 0.54}, "electron_density_of_states_mass_mₑ": 0.52, "effective_density_of_conduction_states_at_300_K_per_cm3": 9.3e+18, "conduction_bottom_at": "Γ", "distance_to_the_next_conduction_band_eV": 0.49, "hole_mass_mₑ": 15, "hole_masses_by_direction_mₑ": {"along b": 9.1, "along c": 15, "along a": "over 50"}, "hole_density_of_states_mass_mₑ": 14, "effective_density_of_valence_states_at_300_K_per_cm3": 1.3e+21, "valence_top_at": "zone-boundary point k = (0, 0.5, 0.5)", "distance_to_the_next_valence_band_eV": 0.0}, "structure": {"cell": {"a": 8.701, "b": 9.59, "c": 12.225}, "sites": [["Rb", "4a", 0.0948, 0.1955, 0], ["Rb", "4a", 0.147, 0.3581, 0.3499], ["Rb", "4a", 0.2044, 0.5332, 0.0133], ["Y", "4a", 0.0096, 0.0083, 0.2623], ["Y", "4a", 0.1432, 0.3863, 0.6948], ["B", "4a", 0.0358, 0.848, 0.0285], ["B", "4a", 0.1361, 0.675, 0.6859], ["B", "4a", 0.1686, 0.6964, 0.305], ["O", "4a", 0.0244, 0.9045, 0.9253], ["O", "4a", 0.0392, 0.2726, 0.5554], ["O", "4a", 0.0385, 0.6212, 0.3203], ["O", "4a", 0.0443, 0.5875, 0.6257], ["O", "4a", 0.1174, 0.8179, 0.6839], ["O", "4a", 0.1204, 0.9183, 0.107], ["O", "4a", 0.1738, 0.8377, 0.3325], ["O", "4a", 0.197, 0.1413, 0.7596], ["O", "4a", 0.2476, 0.6103, 0.7514]], "relaxed_in": "r²SCAN", "starting_structure": "a measured one from the Crystallography Open Database"}, "ground_state": {"method": "r²SCAN", "program": "dft", "energy_above_hull_meV_per_atom": 0, "magnetic_order": "none"}, "notes_on_the_results": {"notes": ["Holes, whose edge lies at the zone-boundary point k = (0, 0.5, 0.5): 9.08 mₑ along b, 14.9 along c and 56 along a, with a harmonic mean of 15.4. Their density-of-states mass, with all bands and valleys, is 13.9 mₑ. Two bands meet at the edge, to within 5 meV.", "A check of the slopes at some points suggests that the interpolation makes the holes about 9% too light."]}, "run_times": {"this_property": ["r²SCAN single point with band energies, 7 runs (68 atoms, 12 k-points): from 20 s (bands at 1 k-point) to 8.1 min (bands at 320 k-points) on 16 vCPUs (AMD EPYC), summing to 23 min.", "BoltzTraP2, band interpolation and Boltzmann transport (68 atoms, 14 bands, 303 irreducible k-points): 6 s on 4 vCPUs (AMD EPYC).", "Together these used 6.2 vCPU-hours."]}}